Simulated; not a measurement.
{"formula": "Na2ZnGe2Se6", "space_group": "I4/mcm", "property": "relaxed structure and ground state", "method": {"name": "B3LYP", "program": "dft", "in_general": "The crystal is relaxed with density functional theory in a plane-wave PAW code, using B3LYP, a hybrid functional that was fitted to molecules, with a fifth of exact exchange, with spin. DFT starts from a learned potential's guess (PET-MAD or PET-OMat) where that lies near the starting structure, and from the starting structure too where the guess goes far. A few collinear magnetic orders are tried wherever a moment survives, and the relaxation keeps the starting symmetry unless such an order lowers it. All this is at 0 K, for perfectly ordered crystals, without zero-point energy, spin–orbit coupling, a Hubbard U or long-range dispersion forces. Here r²SCAN relaxes each crystal first and searches its magnetic orders. B3LYP then relaxes it again on a coarser k-mesh, and its energy is corrected to the usual mesh by the change that r²SCAN shows between the two. In HSE06, where we tested it, that leaves an error of about 2 meV per atom in an insulator, and up to 20 in a metal. Where both functionals give a crystal no moments and a gap of over 0.15 eV, and r²SCAN shows that the coarser mesh displaces its structure, that is corrected in the same way."}, "values": {"volume_Å3_per_atom": 29.1, "density_g_per_cm3": 3.79, "formation_energy_eV_per_atom": -0.736, "band_gap_eV": 2.79, "least_direct_gap_eV": 2.91, "magnetic_order": "none"}, "structure": {"cell": {"a": 8.13, "c": 19.37}, "sites": [["Na", "8f", 0, 0, 0.1313], ["Zn", "4b", 0, 0.5, 0.25], ["Ge", "8g", 0, 0.5, 0.0839], ["Se", "8h", 0.1559, 0.6559, 0], ["Se", "16l", 0.1608, 0.6608, 0.3395]], "relaxed_in": "B3LYP", "starting_structure": "a measured one from the Crystallography Open Database", "before_relaxation": {"space_group": "I4/mcm", "cell": {"a": 7.757, "c": 18.734}, "sites": [["Na", "8f", 0, 0, 0.1171], ["Zn", "4b", 0, 0.5, 0.25], ["Ge", "8g", 0, 0.5, 0.0853], ["Se", "8h", 0.1623, 0.6623, 0], ["Se", "16l", 0.1683, 0.6683, 0.3386]]}}, "measured": ["Measured at an unlisted temperature: a = 7.757 Å and c = 18.734 Å (Zhou et al., Dalton Transactions, 2016; COD 7038847). The relaxed volume is 13.6% larger. In the measured cell, the relaxed fractional coordinates put every atom within 0.27 Å of its measured place."], "notes_on_the_results": {"notes": ["Relaxed Na₂ZnGe₂Se₆: space group I4/mcm, 22 atoms in the primitive cell, 29.10 Å³ per atom, 3.79 g/cm³", "Neighbours: Na has 4 Se at 3.10 Å [NaSe₄, all to one side, with angles of 88 and 159°]. Zn has 4 Se at 2.53 Å [ZnSe₄ tetrahedron, angles 94 to 118°]. Ge has 4 Se (2 at 2.37 and 2 at 2.42 Å) [GeSe₄ tetrahedron, angles 96 to 115°]. Se1 has 2 Ge at 2.42 Å (84° apart). Se2 has 1 Ge at 2.37 Å, 1 Zn at 2.53 Å (Ge–Se–Zn 82°) and 2 Na at 3.10 Å. The shortest Zn–Ge distance is 3.22 Å and Ge–Ge 3.25 Å.", "Formation energy: −0.736 eV per atom, from bcc Na (space group Im-3m), hcp Zn (space group P6_3/mmc), Ge (space group Fd-3m) and trigonal Se (space group P3_121).", "Magnetism: no moments.", "r²SCAN had relaxed the crystal to 26.51 Å³ per atom.", "Band gap (B3LYP): 2.79 eV, indirect, from a point near k = (0.21, 0.21, 0) to the zone-boundary point k = (0, 0, 1). The least direct gap is 2.91 eV, at the zone-boundary point k = (0, 0, 1). On this structure r²SCAN's gap is 1.86 eV, and its least direct gap is 1.95 eV. Here k is in the reciprocal axes of the conventional cell."]}, "run_times": {"this_calculation": ["r²SCAN single point, 4 runs (22 atoms): from 11 s (9 k-points) to 26 s (75 k-points) on 4 vCPUs (AMD EPYC), summing to 67 s.", "r²SCAN relaxation (22 atoms, 16 k-points, 5 steps): 15 s on 4 vCPUs (AMD EPYC).", "B3LYP relaxation (22 atoms, 9 k-points, 7 steps): 92 s on 16 vCPUs (AMD EPYC).", "r²SCAN single point with band energies, 2 runs (22 atoms, 16 k-points): 13 s (bands at 21 k-points) and 26 s (bands at 32 k-points) on 16 vCPUs.", "B3LYP single point with band energies (22 atoms, 16 k-points, bands at 3 k-points): 2.7 min on 16 vCPUs (Intel Xeon).", "Together these used 83 vCPU-minutes."]}}